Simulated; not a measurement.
{"molecule": "Pd(CO)4", "what": "How tetracarbonylpalladium ionises, takes up an electron and breaks into ions, in the gas", "formula": "C4O4Pd", "ligands": {"CO": "carbonyl"}, "about": "Each species is calculated as one molecule in vacuum, in its lowest form found. Molecules are chosen to fill series, and some have never been made.", "series": ["The ions of M(CO)4, in the gas", "The ions of Pd(CO)ₙ, in the gas", "Ions by the loss of CO from M(CO)4, in the gas", "Ions by the loss of CO from Pd(CO)ₙ, in the gas"], "method": {"program": "PySCF 2.15.1, with density fitting. Our own code converges most of its orbitals, by direct minimisation, moves the atoms, and does some of its sums in a faster order.", "structures": "Relaxed in ωB97X-D3(BJ) and def2-TZVP (def2-SVP on C and H past 12 atoms), with core potentials beyond Kr, and with diffuse s and p functions for an anion. Differences of its forces gave the harmonic vibrations. Hirshfeld's charges and spins rest on spherical, spin-restricted Hartree–Fock atoms in their ground configurations, with fractional fillings.", "search": "A neutral's shapes, conformers and spins were searched with the learned potential OrbMol-v2, and then with DFT. Each ion was relaxed in its likely spins, first in def2-SVP, from the neutral's structure, from forms that the potential proposed and, with up to 8 atoms, from stretched and bent ones. It's the lowest form that any start reached, even if its bonds changed. Other isomers weren't searched for, and may lie lower.", "energies": "Differences of single points on those structures, with all electrons and scalar relativity (X2C), in x2c-TZVPPall with diffuse s, p and d functions (on H, x2c-TZVPall with a diffuse s). Each electronic state is the lowest found in ωB97X-D3(BJ), and the other methods start from it. Open shells are unrestricted, and so is a singlet where that was found to lower it. The main method is ωB97M-V, whose VV10 term is added after convergence, and B2GP-PLYP is a double hybrid. Each species has the spin that is lowest in ωB97M-V, unless all three other functionals put another lower. PBE0, and r²SCAN more so, tend to spread a hole or an extra electron too widely, which makes such ions too stable. An anion counts only if it holds its electron, in ωB97M-V and at its own structure, since the energy of one that doesn't depends on the basis.", "shared_terms": "Every method's value includes the same spin–orbit shift, from two-component X2C with Boettger's screening, in a split-valence basis, with 30% exact and 70% non-collinear Slater exchange, whose spin part is scaled where a transition metal's spin would otherwise change. In tests that scaling itself lowered a state by up to 0.14 eV (2% of an ionisation energy), and which states had it isn't recorded. The shift can also miss much of a degenerate level's lowering, which matters most in small radicals of heavy metals. Adiabatic values and thresholds are for 0 K, with the same unscaled zero-point energies. Vertical ones have none. An affinity is positive where the anion lies below the neutral.", "neutrals_whose_search_was_refined_in_PBE0-D3(BJ)_in_dft": ["Pd(CO)4", "Pd(CO)3", "CO"]}, "checks_against_measurements": ["On 24 measured vertical ionisation energies of transition metals' compounds (d⁰ and d¹⁰ halides and oxides, metallocenes and two carbonyls), ωB97M-V is off by a mean of 0.22 eV (2.3%), which passes the limit of 5% that was set beforehand, as do its trends. It had no case like this one, so this counts as unchecked.", "On 23 measured adiabatic ionisation energies of transition metals' compounds (small oxides, carbonyls, Cp compounds and three monofluorides), ωB97M-V is off by a mean of 0.22 eV (2.9%), which passes the limit of 5% that was set beforehand, as do its trends. It had no case like this one, so this counts as unchecked.", "On 36 measured adiabatic electron affinities of transition metals' compounds (mostly oxides and carbonyls, with only two halides), ωB97M-V is off by a mean of 0.20 eV (9.8%), which passes the limit of 12% that was set beforehand, as do its trends. It had no case like this one, so this counts as unchecked.", "On 14 measured vertical detachment energies (two thirds of them of metal halides' closed-shell anions), ωB97M-V is off by a mean of 0.13 eV (2.7%), but that is too few to judge. It gave no value for 1 more. Its mean signed error is -2.0%, and its largest is 0.22 eV. Its differences between related molecules are 17% off, and 5 of the 5 that are clearly not zero have the right sign. The other methods' mean errors are PBE0-D3(BJ) 11.1% on 14, r²SCAN-D4 15.0% on 14, B2GP-PLYP-D3(BJ) 5.4% on 14, CCSD(T) 1.2% on 14.", "On 16 measured thresholds of dissociative ionisation (of halomethanes, three hydrides and three carbonyls), ωB97M-V is off by a mean of 0.25 eV (2.1%), which passes the limit of 3% that was set beforehand, as do its trends. It had no case like this one, so this counts as unchecked.", "Vertical affinities and the other thresholds have no check of their own."], "check_of_the_search": "120 of these molecules, of up to 25 atoms, were drawn at random and calculated again from other starts, with twice the search. Of 63 main-group ones, 59 kept their ionisation energies and adiabatic affinity within 0.05 eV (about 0.5% of an ionisation energy), and in 1 a value changed by over 0.2 eV or only one search found the ion. Of 57 with a transition metal, 54 kept their ionisation energies and adiabatic affinity within 0.05 eV (about 0.5% of an ionisation energy), and in none a value changed by over 0.2 eV or only one search found the ion.", "check_in_a_second_code": "Psi4 1.11 repeated ωB97M-V's single points for 56 small molecules drawn at random, from its own first guess and with no search for the electronic state. Of 99 adiabatic ionisation energies and affinities, 88 agree within 0.02 eV (about 0.2% of an ionisation energy, or 1% of an affinity), and 9 differ by over 0.1 eV. In 8 of those Psi4's total energies are the higher, as they would be if it stopped in a higher state. The median difference is 0.3 meV. ", "ionisation": {"vertical_ionisation_energy": {"eV": {"ωB97M-V": 8.86, "PBE0-D3(BJ)": 8.98, "r²SCAN-D4": 9.17, "B2GP-PLYP-D3(BJ)": 9.27}, "agreement": "They agree on its sign, and span 0.41 eV (5% of ωB97M-V's).", "of_which_eV": {"spin–orbit": -0.08}}, "adiabatic_ionisation_energy": {"eV": {"ωB97M-V": 7.96, "PBE0-D3(BJ)": 8.17, "r²SCAN-D4": 8.47, "B2GP-PLYP-D3(BJ)": 8.49}, "agreement": "They agree on its sign, and span 0.53 eV (7% of ωB97M-V's).", "of_which_eV": {"zero-point": -0.01, "spin–orbit": 0.0}}, "the_ion's_relaxation_from_the_neutral's_structure_in_ωB97M-V_eV": -0.97, "the_orbital_that_is_emptied_in_ωB97M-V": {"percent_on": {"Pd 4d": 62, "C 2s": 15, "C 2p": 13, "O 2p": 7}, "rms_radius_Å": 1.5, "without_that_electron_it_is_a": "doublet"}}, "attachment": {"adiabatic_electron_affinity": {"the_ion_is": "loosely held pieces", "eV": {"ωB97M-V": 0.32, "PBE0-D3(BJ)": 0.62, "r²SCAN-D4": 0.77, "B2GP-PLYP-D3(BJ)": 0.41}, "agreement": "They agree on its sign, and span 0.45 eV (141% of ωB97M-V's).", "of_which_eV": {"zero-point": 0.05, "spin–orbit": 0.0}}, "anion's_vertical_detachment_energy": {"the_ion_is": "loosely held pieces", "eV": {"ωB97M-V": 0.84, "PBE0-D3(BJ)": 1.17, "r²SCAN-D4": 1.36, "B2GP-PLYP-D3(BJ)": 1.0}, "agreement": "They agree on its sign, and span 0.52 eV (62% of ωB97M-V's).", "of_which_eV": {"spin–orbit": 0.0}}, "the_extra_electron's_orbital_in_the_relaxed_anion_in_ωB97M-V": {"percent_on": {"C 2p": 65, "O 2p": 22, "beyond the free atoms' filled and partly filled shells": 13}, "rms_radius_Å": 2.5, "without_that_electron_it_is_a": "singlet"}, "notes": ["At the neutral's structure, Pd(CO)4⁻ isn't bound in these calculations, so no vertical affinity is given.", "Pd(CO)4⁻ has 1 stretched or broken Pd–C bond (3.70 Å). Without the long bond, its pieces are C3O3Pd (Hirshfeld charge -0.91) and CO (Hirshfeld charge -0.09).", "A spectrum is unlikely to show the adiabatic value, since that form is so unlike the neutral, and a barrier may lie between them."]}, "breaking": {"a_threshold_is": "The least energy that an electron has to bring, for two parts at rest in their lowest forms. An ion can appear later than that, since no barrier or rate of breaking is calculated, and attachment happens only at the molecule's resonances, which aren't calculated either. A negative threshold means that the step gives out energy. To break a bond into neutrals or an ion pair, an electron usually has to excite the molecule first, which can take several eV more than the energy given. Only the breaks that are listed were calculated, and another, such as one within a ligand or the loss of H2 or HX, may need less.", "breaks": [{"parts": [{"species": "Pd(CO)3", "name": "tricarbonylpalladium", "spins": {"Pd(CO)3": "singlet", "Pd(CO)3⁺": "doublet", "Pd(CO)3⁻": "doublet"}, "in_ωB97M-V_eV": {"adiabatic ionisation energy": 8.14, "adiabatic electron affinity": 0.6}}, {"species": "CO", "name": "carbon monoxide", "spins": {"CO": "singlet", "CO⁺": "doublet"}, "in_ωB97M-V_eV": {"adiabatic ionisation energy": 14.21}, "notes": ["No form of CO⁻ was found that holds its electron and lies less than 1 eV above CO, in ωB97X-D3(BJ) and without zero-point energy."]}], "thresholds": [{"bond dissociation energy at 0 K": "Pd(CO)4 → Pd(CO)3 + CO", "eV": {"ωB97M-V": 0.36, "PBE0-D3(BJ)": 0.48, "r²SCAN-D4": 0.59, "B2GP-PLYP-D3(BJ)": 0.55}, "agreement": "They agree on its sign, and span 0.23 eV (64% of ωB97M-V's).", "of_which_eV": {"zero-point": -0.06, "spin–orbit": 0.0}}, {"dissociative ionisation": "e⁻ + Pd(CO)4 → Pd(CO)3⁺ + CO + 2 e⁻", "eV": {"ωB97M-V": 8.5, "PBE0-D3(BJ)": 8.8, "r²SCAN-D4": 9.19, "B2GP-PLYP-D3(BJ)": 9.1}, "agreement": "They agree on its sign, and span 0.69 eV (8% of ωB97M-V's).", "of_which_eV": {"zero-point": -0.05, "spin–orbit": 0.0}, "dissociation_energy_of_Pd(CO)4⁺_into_these_in_ωB97M-V_eV": 0.54}, {"dissociative ionisation": "e⁻ + Pd(CO)4 → Pd(CO)3 + CO⁺ + 2 e⁻", "eV": {"ωB97M-V": 14.58, "PBE0-D3(BJ)": 14.45, "r²SCAN-D4": 14.43, "B2GP-PLYP-D3(BJ)": 14.57}, "agreement": "They agree on its sign, and span 0.15 eV (1% of ωB97M-V's).", "of_which_eV": {"zero-point": -0.05, "spin–orbit": 0.0}, "dissociation_energy_of_Pd(CO)4⁺_into_these_in_ωB97M-V_eV": 6.61}, {"dissociative attachment": "e⁻ + Pd(CO)4 → Pd(CO)3⁻ + CO", "eV": {"ωB97M-V": -0.23, "PBE0-D3(BJ)": -0.49, "r²SCAN-D4": -0.62, "B2GP-PLYP-D3(BJ)": -0.32}, "agreement": "They agree on its sign, and span 0.39 eV (170% of ωB97M-V's).", "of_which_eV": {"zero-point": -0.06, "spin–orbit": 0.0}, "dissociation_energy_of_Pd(CO)4⁻_into_these_in_ωB97M-V_eV": 0.08}, {"ion pair": "e⁻ + Pd(CO)4 → Pd(CO)3⁻ + CO⁺ + e⁻", "eV": {"ωB97M-V": 13.98, "PBE0-D3(BJ)": 13.48, "r²SCAN-D4": 13.21, "B2GP-PLYP-D3(BJ)": 13.7}, "agreement": "They agree on its sign, and span 0.77 eV (6% of ωB97M-V's).", "of_which_eV": {"zero-point": -0.06, "spin–orbit": 0.0}}]}], "notes": ["In ωB97M-V the lowest dissociative ionisation here is e⁻ + Pd(CO)4 → Pd(CO)3⁺ + CO + 2 e⁻, at 8.50 eV. It's the lowest in the other methods too."]}, "structures": [{"species": "Pd(CO)4", "spin": "singlet", "in_ωB97X-D3(BJ)": {"parts": [{"part": "Pd", "count": 1, "Hirshfeld_charge_e": 0.41}, {"part": "CO", "count": 4, "distances_Å": {"Pd–C": 2.026}, "Hirshfeld_charge_e": -0.1}], "angles_degrees": {"C–Pd–C": [109, 110]}, "zero_point_energy_eV": 0.792, "atoms_Å": "Pd 0.000 0.000 0.000; C -1.945 -0.551 0.134; O -3.031 -0.860 0.205; C 0.612 0.786 1.765; O 0.957 1.224 2.748; C 0.211 1.386 -1.463; O 0.332 2.160 -2.278; C 1.129 -1.623 -0.444; O 1.759 -2.528 -0.693"}}, {"species": "Pd(CO)4⁺", "spin": "doublet", "⟨S²⟩_in_ωB97M-V": 0.75, "starts_relaxed": {"by the learned potential": 18, "by DFT": 2}, "in_ωB97X-D3(BJ)": {"parts": [{"part": "Pd", "count": 1, "Hirshfeld_charge_e": 0.58, "Hirshfeld_spin": 0.7}, {"part": "CO", "count": 4, "distances_Å": {"Pd–C": 2.129}, "Hirshfeld_charge_e": 0.1, "Hirshfeld_spin": 0.08}], "angles_degrees": {"C–Pd–C": [94, 150]}, "zero_point_energy_eV": 0.782, "atoms_Å": "Pd 0.000 0.000 0.000; C 0.467 0.592 -1.991; O 0.731 0.918 -3.027; C -1.189 1.722 0.395; O -1.833 2.614 0.591; C -1.098 -1.240 1.338; O -1.664 -1.877 2.061; C 1.820 -1.074 0.259; O 2.767 -1.656 0.377"}}, {"species": "Pd(CO)4⁻", "spin": "doublet", "⟨S²⟩_in_ωB97M-V": 0.76, "starts_relaxed": {"by the learned potential": 18, "by DFT": 4}, "in_ωB97X-D3(BJ)": {"parts": [{"part": "Pd", "count": 1, "Hirshfeld_charge_e": 0.25, "Hirshfeld_spin": 0.11}, {"part": "CO", "count": 3, "distances_Å": {"Pd–C": 1.935}, "Hirshfeld_charge_e": -0.38, "Hirshfeld_spin": 0.28}, {"part": "CO", "count": 1, "distances_Å": {"Pd–C": 3.702}, "Hirshfeld_charge_e": -0.09, "Hirshfeld_spin": 0.05}], "angles_degrees": {"C–Pd–C": [66, 67, 119, 120, 121, 140]}, "zero_point_energy_eV": 0.746, "atoms_Å": "Pd 0.000 0.000 0.000; C 0.594 -0.771 1.672; O 0.918 -1.251 2.672; C -2.772 -1.365 2.039; O -2.690 -0.603 2.869; C 0.953 -0.366 -1.644; O 1.515 -0.592 -2.627; C -1.590 1.102 -0.018; O -2.559 1.731 -0.020"}}], "run_times": ["ωB97X-D3(BJ) relaxations of a neutral species, with its vibrations, and its single points in four functionals and with spin–orbit coupling, and its ions at that structure, its Hartree–Fock orbitals and its dipole in small fields, in PySCF, 2 runs (7 to 9 atoms): 469 to 1,266 s each on 8 vCPUs (AMD EPYC).", "search over the ions' shapes, conformers and spins, with the learned potential OrbMol-v2, 2 runs (7 to 9 atoms): 27 to 52 s each on 4 vCPUs (AMD EPYC).", "ωB97X-D3(BJ) relaxations of a cation, with its vibrations, and its single points in four functionals and with spin–orbit coupling, in PySCF, 2 runs (7 to 9 atoms): 798 to 1,019 s each on 8 vCPUs (AMD EPYC).", "ωB97X-D3(BJ) relaxations of an anion, with its vibrations, and its single points in four functionals and with spin–orbit coupling, in PySCF, 2 runs (7 to 9 atoms): 676 to 1,748 s each on 8 vCPUs (AMD EPYC).", "ωB97X-D3(BJ) relaxations of a neutral species, with its vibrations, and its single points in four functionals and with spin–orbit coupling, and its ions at that structure, its Hartree–Fock orbitals and its dipole in small fields, in PySCF (2 atoms): 21 s on 4 vCPUs (AMD EPYC).", "ωB97X-D3(BJ) relaxations of a cation, with its vibrations, and its single points in four functionals and with spin–orbit coupling, in PySCF (2 atoms): 26 s on 4 vCPUs (AMD EPYC).", "ωB97X-D3(BJ) relaxations of an anion, in PySCF (2 atoms): 14 s on 4 vCPUs (AMD EPYC)."]}